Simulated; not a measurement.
{"material": "P6₃/mmc Tc(10-11) on Pmmn Cu₃Al(001)", "family": "joints between two conductors", "design": {"substrate": "Cu3Al", "film": "Tc", "fit": 1}, "method": "One abrupt interface between two stoichiometric slabs in vacuum, at 0 K, with the film strained to the substrate. Indices are on the axes of each space group's standard setting. Each crystal was relaxed beforehand in r²SCAN+rVV10 in VASP. The learned potential PET-MAD ranked its faces and endings, and with D3 chose the arrangement, and but for magnetic metals and some other magnets set the film's thinning and inner displacements and each slab's far face, which DFT holds as they are. r²SCAN+rVV10 in our DFT code (PAW, 480 eV, dipole correction) relaxed up to 6 Å on each side of the interface, and the same atoms of each slab alone, for up to three pairs of endings. The values are those of the pair with the highest work of separation less the cost of its two cuts, which is the potential's less what the bare slabs gain in DFT.", "check_against_measurements": {"summary": "The works were compared with published values for 30 pairs. The 6 pairs of solid elements, whose values rest on estimated surface energies, were 0.27 J/m² off (root mean square), but the 24 of a metal on a carbide, nitride or boride, mostly measured as liquid drops and then raised by 28% (the median by which the solid metals' calculated surface energies exceed their liquids' measured surface tensions), were 1.3 J/m² too high on average, and their differences hardly beat predicting none (1.15 against 1.26 J/m²). The work functions of 41 faces, nearly all of elements, were 0.31 eV off, and 0.11 eV too low on average. Works between other compounds, and the distance, are unchecked. About a fifth of the library was added after this comparison: most of its magnets, ordered alloys and semimetals, every crystal of over 24 atoms, and those with Pr, Nd or a noble gas.", "properties": {"work of separation": {"bar": "missed, with an error in a change of 1.18 J/m², against a bar of 0.45 and 1.44 for predicting no change", "least_change_taken_as_resolved": "1.45 J/m²"}, "contact potential": {"bar": "missed, with an error in a change of 0.41 eV, against a bar of 0.30 and 0.82 for predicting no change", "least_change_taken_as_resolved": "0.45 eV"}}}, "warnings": ["Nothing tests how far the two crystals would react in time, or whether this interface could be grown. Other faces, endings or oxygen contents can give very different values."], "substrate": {"formula": "Cu3Al", "space_group": "Pmmn", "lattice_lengths_A": [4.175, 5.096, 4.498], "face": "(001)", "cells_in_the_ending": 1, "outer_planes_before_relaxing": "CuAl, Cu₂ at 0.8 Å, Cu₂ at 2.2 Å", "on_the_relaxed_bare_face": "each element's outermost atom lies at a depth of 0.0 Å for Al and 0.1 Å for Cu", "bare_work_function_eV": 4.49}, "film": {"formula": "Tc", "space_group": "P6_3/mmc", "lattice_lengths_A": [2.733, 2.733, 4.377], "face": "(10-11)", "cells_in_the_ending": 1, "outer_planes_before_relaxing": "Tc, Tc at 0.3 Å, Tc at 2.1 Å, Tc at 2.4 Å", "note": "The lattice lengths are the unstrained crystal's, and the bare levels the strained film's.", "bare_work_function_eV": 4.85}, "fit": "3 cells of Tc(10-11) on 2 of Cu₃Al(001), with [01-1-1] along [110], in 42.6 Å² and 84 atoms; the film is strained by +2.4% and +1.8% in the plane and −1.9% along its normal", "values": {"work_of_separation_J_per_m2": 4.15, "shortest_distance_across_A": 2.5, "contact_potential_eV": 0.36}, "standard_errors": {"work_of_separation_J_per_m2": 0.06, "contact_potential_eV": 0.16}, "definitions": {"work_of_separation_J_per_m2": "The energy to part the interface into two relaxed slabs, with the film still strained.", "shortest_distance_across_A": "The shortest distance between an atom of the substrate and one of the film.", "contact_potential_eV": "The film's work function less the substrate's, on the bare faces that join.", "standard_errors": "Rough allowances for tied endings, a field in a slab, charge in r²SCAN's bands or a semimetal's gap on the k-mesh. They aren't statistical, and leave out the method's own error."}, "search": ["the learned potential PET-MAD, with D3's dispersion, relaxed 32 placings of 2 pairs of endings, and has a work of separation of 4.65 J/m² for this one", "Cu₃Al ends, before relaxing and in one cell of its face, in CuAl, Cu₂ at 0.8 Å, Cu₂ at 2.2 Å", "Tc ends, before relaxing and in one cell of its face, in Tc, Tc at 0.3 Å, Tc at 2.1 Å, Tc at 2.4 Å"], "other_endings": ["in the same DFT with Cu₃Al ending in Cu₂, CuAl at 0.8 Å, CuAl at 2.3 Å, which ranks 0.09 J/m² behind: contact potential +0.05 eV and work of separation 4.04 J/m², with a bare work function of 4.81 eV for Cu₃Al and Tc–Cu nearest across (its joined cell's furthest atom, of Al, moved 0.55 Å)", "another pair of endings ties with the first, in this ranking or in the potential's alone, so its values could have come first"], "bonding": "shortest distance across 2.50 Å (Tc–Cu, the film's atom first); contacts within 1.17 times their covalent radii and 0.7 Å of both atoms' shortest: Tc–Cu 30.5 per nm² at 2.50–3.09 Å, Tc–Al 18.8 per nm² at 2.55–2.94 Å", "structure": {"cell_A": [[4.175, 5.096, 0.0], [-4.175, 5.096, 0.0], [0.0, 0.0, 38.4]], "symbols": "Al Cu Cu Cu Cu Cu Cu Al Al Cu Cu Cu Cu Cu Cu Al Al Cu Cu Cu Cu Cu Cu Al Al Cu Cu Cu Cu Cu Cu Al Al Cu Cu Cu Cu Cu Cu Al Al Cu Cu Cu Cu Cu Cu Al Tc Tc Tc Tc Tc Tc Tc Tc Tc Tc Tc Tc Tc Tc Tc Tc Tc Tc Tc Tc Tc Tc Tc Tc Tc Tc Tc Tc Tc Tc Tc Tc Tc Tc Tc Tc", "substrate_atoms": 48, "positions_from_the_learned_potential_A": [[-2.09, 5.09, 7.26], [-2.09, 7.64, 7.31], [0.0, 1.28, 7.91], [0.0, 3.81, 7.91], [-2.09, 6.37, 9.45], [2.09, 3.82, 9.45], [-0.0, 10.19, 10.14], [-0.0, 2.55, 10.16], [-2.09, 5.1, 11.64], [-2.09, 7.64, 11.64], [0.0, 1.27, 12.38], [0.0, 3.83, 12.38], [-2.09, 6.37, 13.83], [2.09, 3.82, 13.83], [0.0, 10.19, 14.56], [-0.01, 2.55, 14.56], [-2.09, 5.07, 16.06], [2.09, 2.56, 16.01], [-0.03, 1.29, 16.76], [-0.02, 3.81, 16.77], [-2.09, 6.37, 18.09], [2.09, 3.87, 18.17], [-4.15, 5.09, 18.86], [0.18, 2.59, 19.04], [2.09, 5.09, 7.26], [2.09, 7.64, 7.31], [0.0, 6.37, 7.91], [0.0, 8.91, 7.91], [2.09, 6.37, 9.45], [-2.09, 3.82, 9.45], [-0.0, 5.09, 10.14], [-0.0, 7.64, 10.16], [2.09, 5.1, 11.64], [2.09, 7.64, 11.64], [-0.0, 6.37, 12.38], [0.0, 8.92, 12.38], [2.09, 6.37, 13.83], [-2.09, 3.82, 13.83], [-0.0, 5.09, 14.56], [0.01, 7.65, 14.56], [2.09, 5.12, 16.06], [-2.09, 2.55, 16.12], [0.03, 6.38, 16.76], [0.02, 8.91, 16.76], [2.09, 6.39, 18.45], [-2.09, 3.81, 18.56], [-0.03, 5.09, 18.86], [-0.19, 7.68, 19.04], [-3.49, 4.73, 31.14], [-2.09, 6.93, 30.9], [0.69, 3.44, 29.27], [-3.49, 5.84, 28.9], [-2.1, 7.41, 27.18], [-2.09, 4.64, 26.81], [0.68, 1.13, 25.14], [2.08, 3.47, 24.78], [-2.1, 5.11, 23.1], [0.75, 2.38, 22.62], [2.08, 3.95, 20.81], [-2.09, 6.21, 20.62], [-0.71, 4.73, 31.14], [0.69, 6.93, 30.9], [-0.7, 8.53, 29.27], [-0.7, 5.84, 28.9], [0.69, 7.41, 27.18], [0.69, 4.64, 26.81], [-0.69, 6.23, 25.13], [0.68, 8.61, 24.78], [0.71, 5.02, 23.13], [-0.76, 7.48, 22.62], [0.71, 9.07, 21.11], [0.77, 6.27, 20.92], [2.08, 4.73, 31.14], [-0.7, 1.83, 30.9], [-2.1, 3.44, 29.27], [2.08, 5.84, 28.9], [-0.7, 2.31, 27.18], [3.47, 4.64, 26.81], [2.08, 6.21, 25.19], [-0.7, 3.51, 24.78], [3.45, 5.02, 23.13], [2.08, 7.5, 22.78], [-0.72, 3.97, 21.11], [-0.77, 1.17, 20.92]], "relaxed_positions_A": [[-2.09, 5.09, 7.26], [-2.09, 7.64, 7.31], [0.0, 1.28, 7.91], [0.0, 3.81, 7.91], [-2.09, 6.37, 9.45], [2.09, 3.82, 9.45], [-0.0, 10.19, 10.14], [-0.0, 2.55, 10.16], [-2.09, 5.1, 11.64], [-2.09, 7.64, 11.64], [0.0, 1.27, 12.38], [0.0, 3.83, 12.38], [-2.09, 6.37, 13.83], [2.09, 3.82, 13.83], [0.0, 10.19, 14.58], [-0.01, 2.55, 14.59], [-2.09, 5.08, 16.08], [2.09, 2.58, 16.04], [-0.04, 1.3, 16.81], [-0.02, 3.81, 16.82], [-2.09, 6.4, 18.12], [2.09, 3.94, 18.26], [-4.11, 5.1, 18.88], [0.23, 2.6, 19.13], [2.09, 5.09, 7.26], [2.09, 7.64, 7.31], [0.0, 6.37, 7.91], [0.0, 8.91, 7.91], [2.09, 6.37, 9.45], [-2.09, 3.82, 9.45], [-0.0, 5.09, 10.14], [-0.0, 7.64, 10.16], [2.09, 5.1, 11.64], [2.09, 7.64, 11.64], [0.0, 6.37, 12.38], [0.0, 8.92, 12.38], [2.09, 6.37, 13.83], [-2.09, 3.82, 13.83], [-0.0, 5.09, 14.58], [0.01, 7.65, 14.59], [2.09, 5.12, 16.07], [-2.09, 2.57, 16.16], [0.04, 6.39, 16.81], [0.02, 8.9, 16.82], [2.09, 6.41, 18.48], [-2.09, 3.77, 18.64], [-0.07, 5.1, 18.89], [-0.23, 7.7, 19.13], [-3.49, 4.72, 31.18], [-2.09, 6.92, 30.95], [0.69, 3.43, 29.31], [-3.48, 5.83, 28.94], [-2.09, 7.4, 27.22], [-2.09, 4.64, 26.85], [0.69, 1.18, 25.17], [2.08, 3.42, 24.84], [-2.09, 5.12, 23.12], [0.73, 2.33, 22.72], [2.08, 3.91, 20.99], [-2.09, 6.1, 20.66], [-0.7, 4.72, 31.18], [0.7, 6.92, 30.95], [-0.7, 8.53, 29.31], [-0.7, 5.83, 28.94], [0.69, 7.4, 27.22], [0.69, 4.64, 26.85], [-0.7, 6.27, 25.17], [0.68, 8.55, 24.85], [0.71, 5.05, 23.13], [-0.73, 7.42, 22.72], [0.72, 9.04, 21.17], [0.78, 6.22, 20.95], [2.08, 4.72, 31.18], [-0.7, 1.82, 30.95], [-2.09, 3.43, 29.31], [2.08, 5.83, 28.94], [-0.7, 2.31, 27.22], [3.48, 4.64, 26.85], [2.08, 6.25, 25.2], [-0.68, 3.46, 24.85], [3.46, 5.05, 23.13], [2.08, 7.47, 22.84], [-0.72, 3.94, 21.17], [-0.79, 1.12, 20.95]], "largest_force_eV_per_A": 0.068}, "run_times": ["structure search with the learned potential PET-MAD and D3 (84 atoms): 156 s on 16 vCPUs (AMD EPYC).", "r²SCAN+rVV10 relaxation of a slab in our DFT code, 5 runs (36 to 84 atoms): 77 to 1,222 s each on 16 vCPUs (AMD EPYC, Intel Xeon).", "r²SCAN+rVV10 single point of a slab in our DFT code, 5 runs (36 to 84 atoms): 67 to 375 s each on 16 vCPUs (Intel Xeon)."]}